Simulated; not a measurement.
{"film": "Ir", "face": "Ir(211)", "precursor": "Ir(CH2CHCH2)3", "co_reactants": ["H2"], "about": "A calculated cycle of thermal atomic layer deposition (ALD), in growth on one face of the film itself, so it says nothing of nucleation on another material. Its values are calculated, and use a measurement only where they say so. The precursor and the process may never have been tried, and volatility wasn't calculated. * marks an adsorbed species, (g) a gas and (s) a solid. Formulas show which atoms are joined, and no multiple bonds.", "caveat": "In rev-vdW-DF2's tests of this slab with Cl, CO and an adatom, a finer k-mesh than the energies' moved an energy of adsorption by up to 0.008 eV (0.4%), a wider cell (where the site was the same) by 0.009 eV (0.5%), and more held layers by 0.02 eV (1.2%), where the percentages are of those energies' mean size.", "series": ["Thermal ALD on Ir(211) with H2, in which the metal's precursor changes", "Thermal ALD on Ir(211) from Ir(CH2CHCH2)3, in which the co-reactant changes", "Thermal ALD from Ir(CH2CHCH2)3 and H2, in which the film or its face changes"], "conditions": "Ir(CH2CHCH2)3 at 10 Pa for 2 s, then H2 at 100 Pa for 10 s, each followed by 5 s in vacuum.", "method": {"slab": "The slab was cut from the crystal at rev-vdW-DF2's lattice (a = 3.859 Å), and is 8.5 Å thick, with its lowest 50% of atoms held. It has (111) terraces three atoms wide, between (100) steps.", "dft": "Plane-wave PAW DFT in our DFT code. Each adsorbed fragment and each step was calculated alone on a slab about 11 to 14 Å wide. Learned potentials proposed poses and paths, and rev-vdW-DF2 gave the structures and the adsorbates' harmonic vibrations. r²SCAN+rVV10, optB88-vdW and RPBE are single points on those. optB88-vdW is close kin to rev-vdW-DF2, so their agreement shows little. RPBE has no dispersion, and can leave a molecule unbound on those structures, which acts as a false barrier to its landing, so its kinetics means little for bulky precursors.", "network": "The steps were listed by rule: the loss of each ligand, the scissions of small fragments, chosen transfers of H and of ligands, and the ways to volatile products. A step outside that list may be faster. A metal complex or silane that any of our cycles doses is taken only in the pose in which it lands, even where a step makes it on the face. Some have a form that is lower by 0.2 to about 2 eV, so such a step can be far too slow. A larger ligand breaks down only by the one or two routes that a rough search with the learned potential PET-MAD found easiest, and takes H in one order. That choice matters: for one Ru precursor, adding other cycles' carbon fragments cut the growth 7 to 600 times, and the precursor's own deposition thousands of times.", "rates": "Harmonic transition-state theory, on the adsorbates' own modes less a saddle's lowest, with those under 50 cm⁻¹ raised to that, and ideal gases with their full entropy. There's no tunnelling, and equivalent paths count once. Diffusion and a molecule's landing in its adsorbed state are assumed to have no barrier. An atom joins or leaves a solid, with no barrier, as a bare adatom. On a flat face a lone one usually lies well above the solid, so the last ligand may leave more easily at a real step or island. A metal atom can also do so with one of the face's O, as at a kink, and in a further run with one halogen. Either can give etching, which may or may not be real. Where DFT's layers of a compound film's own elements, or of Al or Zn, gather into islands, atoms also pass straight between those and the solids, which can speed etching as well as growth, though a step's values are a lone adatom's. Other atoms first have to leave theirs.", "simulation": "Our own mean-field rate equations, with 15 sites a nm² and nothing fitted to measurements, ran from the clean face for up to 100 cycles. Residues can go on building up for thousands, so even a growth that isn't marked as still changing may later fall, or stop. By-products never return, one with a metal, Si or B but no C or H leaves no faster than its vapour pressure in that functional allows (where it isn't also a reactant, and the calculated solids and 100 Pa of O2 can make it up; RPBE's is often many powers of ten above the others', and can give false etching), and the face keeps its structure. In a cycle, residues stay on top and block the face, and a solid that their chemical potentials favour is only noted. The precursor was also run by itself, on the steps that all its cycles on this face share, and once more with its metal's carbides, nitrides, oxides and phosphides free to grow and one atomic layer of the film within reach. Any carbon of its own can also become graphite, with no barrier, in a third such run, and in no other. In those three its own O, and its N except on a nitride, are crowded as its other fragments are. No other solid has a surface of its own, so the model can miss the growth of an oxide that ends a real window. The cycles ended sooner only where they repeated exactly, or were very slow to integrate. Any others are marked as still changing if their deposit varied by over 5% plus 0.005 atoms a nm² in the last 30, unless they swing. A swing's mean can depend on the time steps. Bare foreign adatoms that are under 1e-20 a site name no solid, unless the face also holds islands of them, or bare carbon chains.", "crowding": "A fragment's binding weakens as in DFT's layers of it, or of one with the same two or more atoms other than H, and steeply beyond the densest, which a small cell can make too sharp for a large ligand. Any other, and NH3, is raised by the layer's spreading pressure times its van der Waals footprint, and if it's volatile by at most its binding. Any attraction in DFT's layers is left out, unless single atoms gather into islands. A gas with a calculated vapour pressure counts as volatile above 1e-4 Pa, a sharp switch that can itself start or stop the growth. Only this cycle's own layers lend their curves, so another cycle on this face may crowd the same fragment differently. A molecule that may lie on top of the layer takes almost no room, so one that evaporates slowly can pile up past a layer. A metal complex's saddle is raised as its reactants are, and any other by the mean of its two sides. There are no hydrogen bonds between unlike species, so NH3 and H2O are hindered too much. In 5678 of our rev-vdW-DF2 calculations of a fragment or a saddle in a layer of another, made after this rule was chosen, the mean rise was 0.52 eV, and 0.80 eV by this rule, whose mean error was 0.50 eV (77% of the rises' mean size). 40% of those layers were of O, CO, Cl or F, and 75% on pure metals. A full layer can jam, since a step's products need their whole size in it, which can give a false lack of growth. Growth can be very sensitive to those sizes: making one residue 7% smaller cut one cycle's a hundredfold, and giving fragments that differ only in H their own sizes, in place of one, moved some onsets by over 200 K, in several functionals alike. The model also assumes that H crowds only H, that bare metal atoms crowd only each other, that a co-reactant's own O, N, halogen, Si, B, Al or Zn species crowd only each other (but for O beside a halide or oxide precursor), and that all the rest crowd each other. In DFT's layers those groups do crowd each other. The assumption stands in for a real layer's defects and for reactions on top of it, so the groups' amounts can add up to more than a real face holds. One further run has a single group. Where a layer was calculated in two cells, and its lone fragment binds more strongly in the wider one than in the narrower, that gain is left out, as is any smaller repulsion."}, "checks_against_measurements": ["This model missed our pass mark against published processes (70% of each outcome right, and temperatures within 50 K, better than guessing their median and 75% in order). So did an earlier version, whose cases guided its changes. It ran at its own doses, on flat faces, and is fitted to no case, but wasn't built blind to any. Growth counted, self-limited or not, at any temperature that the paper tried, unless one foreign solid stayed favoured. The figures are rev-vdW-DF2's. Its new cases are too few for a pass. Of 6 processes that grew the metal, it grew it in 3, but all of those are just old cases with one more dose. In 6 that grew an oxide or a nitride, it grew no metal, but nothing else either. For 7 precursors, its temperatures of decomposition were a mean 219 K from the published ones (42% of the absolute temperature; +162 K with its sign), or 120 K (23%; +40 K) if their carbon can become graphite, against 85 K for guessing their median. Many of the published ones are only upper bounds, and one is disputed. On the old cases, which are no test of the changes, it grew the metal in 19 of the 24 that did (RPBE in 4, and rev-vdW-DF2 in 2 if every adsorbate crowds every other), and wrongly in 3 of the 11 that didn't. It was off by 78 K (16%; +58 K) in 18 lowest reported temperatures of growth, against 47 K for guessing, and by 267 K (50%; +255 K) in 8 of decomposition, or 126 K (24%; +37 K) with graphite, against 86 K. Temperatures outside 50 to 650 °C count as those ends, and without graphite 9 of the 15 precursors didn't decompose below 650 °C. Most of the processes that grew the metal burn the ligands of Ru, Rh or Ir, and none confirms the model's growth from a chloride, or of a silicide or an aluminide.", "Against the tabulated enthalpies of 26 whole reactions of 12 precursors (halides, carbonyls and RuO₄), for each molecule of precursor, the mean absolute error was 1.57 eV (47% of the mean size) in rev-vdW-DF2, 1.59 (47%) in r²SCAN+rVV10, 1.94 (57%) in optB88-vdW and 1.76 (52%) in RPBE. Every one was too far uphill in every method, so the methods' spread doesn't show this error. VASP repeated three of them in all but RPBE, and was a further 0.05 to 0.36 eV uphill (2% to 13% of the error). In rev-vdW-DF2, 93 differences between them of over 0.3 eV (5.1 on average) were 15% off, and 95% had the right sign. So rev-vdW-DF2 missed our pass mark (0.5 eV and 15%). For 3 that burn two precursors' ligands, the mean absolute error was 5.53 eV (8.9% of the mean size) in rev-vdW-DF2, 4.46 (7.1%) in r²SCAN+rVV10, 5.67 (9.1%) in optB88-vdW and 4.88 (7.8%) in RPBE. So rev-vdW-DF2 missed our pass mark (the same).", "Against 15 barriers of small molecules on Ru, Rh, Ir and NiAl, derived from measurements (three are those of functionals that match molecular beams, one of them RPBE), the mean absolute error was 0.41 eV (46% of the mean size) in rev-vdW-DF2, 0.50 (55%) in r²SCAN+rVV10, 0.35 (39%) in optB88-vdW and 0.16 (18%) in RPBE. On average rev-vdW-DF2 put the 7 from the gas 0.56 eV (77%) too low, the 5 splittings on the surface 0.29 eV (31%) too low and the 3 recombinations 0.28 eV (22%) too high. In rev-vdW-DF2, 29 differences between them of over 0.2 eV (0.87 on average) were 58% off, and 86% had the right sign. So rev-vdW-DF2 missed our pass mark (0.2 eV and 25%, with differences under 50% off and 85% right in sign). RPBE met it. Trends between faces are barely tested. No measured case had a halogen, a precursor or a large ligand, or was on Mo or a silicide.", "Against 9 binding energies of H, O and small molecules on Ru, Rh and Ir, derived from measurements, the mean absolute error was 0.33 eV (29% of the mean size) in rev-vdW-DF2, 0.49 (43%) in r²SCAN+rVV10, 0.33 (29%) in optB88-vdW and 0.29 (25%) in RPBE. In rev-vdW-DF2, all of them were too strong. RPBE's error is mostly that of NH₃ and two alkanes, which it binds too weakly or not at all. In rev-vdW-DF2, 7 differences between them of over 0.2 eV (0.61 on average) were 25% off, and 100% had the right sign. So rev-vdW-DF2 missed our pass mark (0.2 eV and 25%, with differences under 50% off and 85% right in sign). Trends between faces are barely tested. No measured case had a halogen, a precursor or a large ligand, or was on Mo or a compound."], "this_network": {"fragments": 38, "steps": {"with a saddle": 56, "with an estimated top": 2}, "layers": 7}, "how_steps_are_given": "Each functional's list is the reaction energy and the barrier (electronic, in eV), and log10 of the rate constant per second at 200, 300 and 400 °C. All are for the bare face, and count from reactants that lie apart, so crowding changes them. A rate is the constant times each reactant's coverage, and a landing's is for one site at its dose's pressure. The bonds and the prefactor are rev-vdW-DF2's, and the prefactor goes with the electronic barrier at 300 °C. The lists of fastest steps rank only scissions, chosen transfers and desorption, and not additions or most other reverse steps, which may be faster.", "cycle": {"simulation": "rev-vdW-DF2's at 300 °C", "outcome": "self-limited growth", "its last cycle's balance for each Ir atom, to two figures, without traces but with side reactions, which an endless supply of gas can make huge": "Ir(CH2CHCH2)3(g) + 0.35 H2(g) → Ir(s) + 0.96 CH3CHCH2(g) + 1.6 CH2CCH2(g) + 0.19 C2H4(g) + 0.19 C2H2(g) + 0.61 CH4(g)", "route": "One closed route along that cycle's net flows, for one unit of Ir. Others run beside it, so its net reaction needn't be the balance. On balance this route takes up no H2.", "net": {"reaction": "Ir(CH2CHCH2)3(g) → Ir(s) + 3/2 CH3CHCH2(g) + 3/2 CH2CCH2(g)", "electronic energy, and free energy at 200, 300 and 400 °C with each gas at 1 bar, in eV": {"rev-vdW-DF2": [0.55, -1.4, -1.78, -2.14], "r²SCAN+rVV10": [0.73, -1.22, -1.59, -1.96], "optB88-vdW": [0.48, -1.47, -1.84, -2.21], "RPBE": [0.07, -1.88, -2.26, -2.62]}, "agreement": "The functionals agree on the sign at 300 °C, where they differ by up to 0.67 eV, or 36% of its mean size.", "by_other_methods": {"about": "Enthalpy at 298 K, partly from measurement. The gases and the solid's free atoms are in each method, in Gaussians, with rev-vdW-DF2's vibrations. The atoms condense by their elements' measured enthalpies of sublimation (CRC Handbook, 2000), and a compound forms from its elements in rev-vdW-DF2. It has no spin–orbit coupling, whose lowering of a heavy atom would put deposition further downhill. No rate or simulation uses it. Against the tabulated enthalpies of 12 reductions of gaseous halides and oxides by H₂, the mean absolute error was 0.46 eV (20% of the mean size) in ωB97M-V, 0.55 (23%) in ωB97M(2) and 0.35 (15%) in CCSD(T). So ωB97M-V missed our pass mark (0.5 eV and 15%). On the 26 reactions by which the slabs' methods were checked, the mean absolute error was 0.72 eV (21% of the mean size) in ωB97M-V, 0.85 (25%) in ωB97M(2) and 0.32 (9.4%) in CCSD(T). On the 3 that burn ligands, the mean absolute error was 1.68 eV (2.7% of the mean size) in ωB97M-V, 1.68 (2.7%) in ωB97M(2) and 0.32 (2.1%) in CCSD(T) (on the 1 that gave a value). No scored case had Rh or Ir.", "enthalpy_at_25_°C_eV": {"CCSD(T)": 0.89, "ωB97M-V": 0.56, "ωB97M(2)": 1.5}}}, "doses": [{"dose": "Ir(CH2CHCH2)3", "sum": "Ir(CH2CHCH2)3(g) → Ir(s) + 3/2 CH3CHCH2(g) + 3/2 CH2CCH2(g)", "steps": [{"step": "Ir(CH2CHCH2)3(g) → Ir(CH2CHCH2)3*", "rev-vdW-DF2": [-5.52, 0.0, 3.7, 3.6, 3.6], "r²SCAN+rVV10": [-6.32, 0.0, 3.7, 3.6, 3.6], "optB88-vdW": [-5.32, 0.0, 3.7, 3.6, 3.6], "RPBE": [-2.86, 0.0, 3.7, 3.6, 3.6]}, {"step": "Ir(CH2CHCH2)3* → Ir(CH2CHCH2)2* + CH2CHCH2*", "rev-vdW-DF2": [-1.44, 0.21, 11.0, 11.4, 11.6], "r²SCAN+rVV10": [-1.48, 0.23, 10.7, 11.1, 11.4], "optB88-vdW": [-1.48, 0.19, 11.1, 11.5, 11.7], "RPBE": [-1.72, 0.16, 11.5, 11.8, 12.0], "bonds_at_the_saddle": "Ir–C 2.38 Å", "log10_prefactor": 13.2}, {"step": "Ir(CH2CHCH2)2* → Ir(CH2CHCH2)* + CH2CHCH2*", "rev-vdW-DF2": [-0.7, 0.25, 10.3, 10.7, 11.0], "r²SCAN+rVV10": [-0.77, 0.17, 11.1, 11.4, 11.6], "optB88-vdW": [-0.69, 0.31, 9.7, 10.2, 10.6], "RPBE": [-0.97, 0.27, 10.0, 10.5, 10.9], "bonds_at_the_saddle": "Ir–C 2.45 Å", "log10_prefactor": 12.9}, {"step": "Ir(CH2CHCH2)* → Ir(CH2CHCH)* + H*", "rev-vdW-DF2": [-0.33, 0.49, 9.0, 9.7, 10.2], "r²SCAN+rVV10": [-0.41, 0.44, 9.6, 10.2, 10.6], "optB88-vdW": [-0.26, 0.56, 8.4, 9.2, 9.7], "RPBE": [-0.16, 0.68, 7.1, 8.1, 8.8], "bonds_at_the_saddle": "C–H 1.59 Å", "log10_prefactor": 14.1}, {"step": "Ir(CH2CHCH)* → Ir* + CH2CHCH*", "rev-vdW-DF2": [0.03, 0.76, 4.9, 6.3, 7.3], "r²SCAN+rVV10": [0.01, 0.81, 4.4, 5.9, 6.9], "optB88-vdW": [0.03, 0.74, 5.1, 6.5, 7.5], "RPBE": [0.09, 0.78, 4.7, 6.1, 7.2], "bonds_at_the_saddle": "Ir–C 2.82 Å", "log10_prefactor": 13.0}, {"step": "Ir* → Ir(s)", "reaction_energy_eV": {"rev-vdW-DF2": -0.52, "r²SCAN+rVV10": -0.51, "optB88-vdW": -0.49, "RPBE": -0.47}}, {"step": "CH2CHCH2* → CH2CCH2* + H*", "times": "3/2", "rev-vdW-DF2": [0.14, 0.71, 6.2, 7.2, 8.0], "r²SCAN+rVV10": [0.11, 0.71, 6.1, 7.2, 8.0], "optB88-vdW": [0.2, 0.79, 5.3, 6.6, 7.4], "RPBE": [0.24, 0.81, 5.1, 6.3, 7.3], "bonds_at_the_saddle": "C–H 1.50 Å", "log10_prefactor": 13.5}, {"step": "CH2CHCH* + H* → CH2CHCH2*", "rev-vdW-DF2": [0.09, 0.66, 5.9, 7.2, 8.1], "r²SCAN+rVV10": [0.15, 0.69, 5.6, 6.9, 7.8], "optB88-vdW": [0.02, 0.67, 5.7, 7.0, 7.9], "RPBE": [-0.06, 0.66, 5.9, 7.2, 8.0], "bonds_at_the_saddle": "C–H 1.49 Å", "log10_prefactor": 13.0}, {"step": "CH2CHCH2* + H* → CH3CHCH2*", "times": "3/2", "rev-vdW-DF2": [0.81, 0.98, 2.5, 4.4, 5.7], "r²SCAN+rVV10": [0.98, 1.06, 1.7, 3.7, 5.1], "optB88-vdW": [0.72, 1.0, 2.4, 4.2, 5.5], "RPBE": [0.71, 0.96, 2.8, 4.6, 5.8], "bonds_at_the_saddle": "C–H 1.38 Å", "log10_prefactor": 13.0}, {"step": "CH3CHCH2* → CH3CHCH2(g)", "times": "3/2", "rev-vdW-DF2": [2.0, 2.0, -3.5, 0.1, 2.6], "r²SCAN+rVV10": [2.28, 2.28, -6.4, -2.3, 0.6], "optB88-vdW": [1.96, 1.96, -3.1, 0.5, 2.9], "RPBE": [1.1, 1.1, 6.1, 8.1, 9.4], "log10_prefactor": 17.7}, {"step": "CH2CCH2* → CH2CCH2(g)", "times": "3/2", "rev-vdW-DF2": [3.01, 3.01, -13.2, -7.8, -4.0], "r²SCAN+rVV10": [3.35, 3.35, -16.8, -10.8, -6.5], "optB88-vdW": [2.9, 2.9, -12.0, -6.8, -3.1], "RPBE": [2.08, 2.08, -3.3, 0.4, 2.9], "log10_prefactor": 18.7}]}]}, "competing_reactions": {"fastest_steps_of_each_reactant_and_ligand": {"Ir(CH2CHCH2)3*": [{"step": "Ir(CH2CHCH2)3* → Ir(CH2CHCH2)2(CH2CHCH)* + H*", "rev-vdW-DF2": [-0.81, 0.16, 12.4, 12.6, 12.7], "r²SCAN+rVV10": [-0.82, 0.17, 12.3, 12.5, 12.6], "optB88-vdW": [-0.76, 0.18, 12.2, 12.4, 12.6], "RPBE": [-0.63, 0.16, 12.4, 12.5, 12.7], "bonds_at_the_saddle": "C–H 1.54 Å", "log10_prefactor": 14.0}, {"step": "Ir(CH2CHCH2)3* → Ir(CH2CHCH2)2* + CH2CHCH2*", "values": "as above"}, {"step": "Ir(CH2CHCH2)3* → Ir(CH2CHCH2)2(CH2CCH2)* + H*", "rev-vdW-DF2": [-0.86, 1.22, 1.6, 3.5, 4.9], "r²SCAN+rVV10": [-0.85, 1.19, 1.9, 3.8, 5.1], "optB88-vdW": [-0.81, 1.36, 0.1, 2.3, 3.9], "RPBE": [-0.82, 1.47, -1.1, 1.4, 3.1], "bonds_at_the_saddle": "C–H 1.54 Å", "log10_prefactor": 14.3}, {"step": "Ir(CH2CHCH2)3* → Ir(CH2CHCH2)3(g)", "rev-vdW-DF2": [5.52, 5.52, -39.9, -29.6, -22.4], "r²SCAN+rVV10": [6.32, 6.32, -48.4, -36.6, -28.4], "optB88-vdW": [5.32, 5.32, -37.8, -27.9, -20.9], "RPBE": [2.86, 2.86, -11.6, -6.2, -2.5], "log10_prefactor": 18.9}], "H2*": [{"step": "H2* → H2(g)", "rev-vdW-DF2": [0.06, 0.06, 11.6, 11.6, 11.5], "r²SCAN+rVV10": [0.07, 0.07, 11.5, 11.5, 11.4], "optB88-vdW": [0.07, 0.07, 11.4, 11.4, 11.4], "RPBE": [-0.02, 0.0, 12.4, 12.2, 12.1], "log10_prefactor": 12.1}, {"step": "H2* → 2 H*", "rev-vdW-DF2": [-1.48, 0.1, 10.3, 10.5, 10.6], "r²SCAN+rVV10": [-1.76, 0.04, 11.0, 11.0, 11.1], "optB88-vdW": [-1.35, 0.12, 10.1, 10.3, 10.5], "RPBE": [-1.31, 0.23, 9.0, 9.4, 9.6], "bonds_at_the_saddle": "H–H 0.77 Å", "log10_prefactor": 11.4}], "CH2CHCH2*": [{"step": "CH2CHCH2* → CH2CHCH* + H*", "rev-vdW-DF2": [-0.09, 0.57, 7.5, 8.4, 8.9], "r²SCAN+rVV10": [-0.15, 0.55, 7.8, 8.5, 9.1], "optB88-vdW": [-0.02, 0.65, 6.7, 7.6, 8.3], "RPBE": [0.06, 0.72, 5.9, 7.0, 7.8], "bonds_at_the_saddle": "C–H 1.49 Å", "log10_prefactor": 13.3}, {"step": "CH2CHCH2* → CH2CCH2* + H*", "values": "as above"}]}, "the_precursor_alone": {"about": "One dose and purge of the precursor on the clean face at 400 °C, in rev-vdW-DF2's simulation.", "gases_given_off_less_taken_up_per_nm2": {"C2H2(g)": 240, "H2(g)": 190, "Ir(CH2CHCH2)3(g)": -67, "CH2CCH2(g)": 33, "CH3CHCH2(g)": 1.0}, "left_on_each_nm2": {"C2*": 5.6}, "one_of_its_routes": "Ir(CH2CHCH2)3(g) → Ir(s) + CH2CCH2(g) + 3 C2H2(g) + 5/2 H2(g)", "steps": [{"step": "Ir(CH2CHCH2)3(g) → Ir(CH2CHCH2)3*", "values": "as above"}, {"step": "Ir(CH2CHCH2)3* → Ir(CH2CHCH2)2(CH2CHCH)* + H*", "values": "as above"}, {"step": "Ir(CH2CHCH2)2(CH2CHCH)* → Ir(CH2CHCH2)2* + CH2CHCH*", "rev-vdW-DF2": [-0.72, 0.2, 11.0, 11.4, 11.7], "r²SCAN+rVV10": [-0.81, 0.2, 11.0, 11.4, 11.7], "optB88-vdW": [-0.75, 0.18, 11.2, 11.6, 11.8], "RPBE": [-1.04, 0.14, 11.6, 11.9, 12.1], "bonds_at_the_saddle": "Ir–C 2.62 Å", "log10_prefactor": 13.2}, {"step": "Ir(CH2CHCH2)2* → Ir(CH2CHCH2)* + CH2CHCH2*", "values": "as above"}, {"step": "Ir(CH2CHCH2)* → Ir(CH2CHCH)* + H*", "values": "as above"}, {"step": "Ir(CH2CHCH)* → Ir* + CH2CHCH*", "values": "as above"}, {"step": "CH2CHCH2* → CH2CCH2* + H*", "values": "as above"}, {"step": "CH2CHCH* → CH2CHC* + H*", "times": "2", "rev-vdW-DF2": [-0.29, 0.87, 5.2, 6.6, 7.6], "r²SCAN+rVV10": [-0.41, 0.84, 5.5, 6.8, 7.8], "optB88-vdW": [-0.14, 0.98, 4.0, 5.6, 6.8], "RPBE": [-0.08, 0.97, 4.1, 5.7, 6.8], "bonds_at_the_saddle": "C–H 1.45 Å", "log10_prefactor": 14.2}, {"step": "CH2CCH2* → CH2CCH2(g)", "values": "as above"}, {"step": "CH2CHC* → CHCHC* + H*", "rev-vdW-DF2": [-0.61, 0.2, 11.9, 12.1, 12.3], "r²SCAN+rVV10": [-0.76, 0.12, 12.8, 12.9, 12.9], "optB88-vdW": [-0.56, 0.27, 11.2, 11.6, 11.8], "RPBE": [-0.57, 0.24, 11.5, 11.8, 12.0], "bonds_at_the_saddle": "C–H 1.44 Å", "log10_prefactor": 13.9}, {"step": "CH2CHC* → CH2CC* + H*", "rev-vdW-DF2": [-0.38, 0.42, 9.7, 10.3, 10.8], "r²SCAN+rVV10": [-0.5, 0.38, 10.2, 10.7, 11.1], "optB88-vdW": [-0.31, 0.49, 9.0, 9.8, 10.3], "RPBE": [-0.38, 0.43, 9.7, 10.3, 10.7], "bonds_at_the_saddle": "C–H 1.50 Å", "log10_prefactor": 14.1}, {"step": "CHCHC* → CHC* + CH*", "rev-vdW-DF2": [-0.16, 1.4, -1.1, 1.4, 3.2], "r²SCAN+rVV10": [-0.22, 1.37, -0.8, 1.6, 3.4], "optB88-vdW": [-0.1, 1.43, -1.5, 1.1, 2.9], "RPBE": [-0.15, 1.45, -1.6, 1.0, 2.8], "bonds_at_the_saddle": "C–C 2.07 Å", "log10_prefactor": 13.7}, {"step": "CH2CC* → CHCC* + H*", "rev-vdW-DF2": [0.33, 1.15, 2.6, 4.5, 5.9], "r²SCAN+rVV10": [0.26, 1.12, 2.9, 4.8, 6.1], "optB88-vdW": [0.41, 1.24, 1.6, 3.7, 5.2], "RPBE": [0.39, 1.21, 1.9, 4.0, 5.4], "bonds_at_the_saddle": "C–H 1.47 Å", "log10_prefactor": 14.6}, {"step": "CHCC* → CHC* + C*", "rev-vdW-DF2": [-0.69, 1.08, 1.4, 3.4, 4.8], "r²SCAN+rVV10": [-0.83, 1.05, 1.8, 3.7, 5.0], "optB88-vdW": [-0.66, 1.13, 0.9, 3.0, 4.4], "RPBE": [-0.62, 1.25, -0.3, 1.9, 3.5], "bonds_at_the_saddle": "C–C 2.10 Å", "log10_prefactor": 12.9}, {"step": "CH* + C* → CHC*", "rev-vdW-DF2": [-0.23, 1.12, 1.4, 3.5, 4.9], "r²SCAN+rVV10": [-0.16, 1.18, 0.8, 3.0, 4.5], "optB88-vdW": [-0.19, 1.12, 1.4, 3.4, 4.9], "RPBE": [-0.15, 1.17, 0.9, 3.0, 4.5], "bonds_at_the_saddle": "C–C 2.28 Å", "log10_prefactor": 13.3}, {"step": "CHC* + H* → C2H2*", "times": "3", "rev-vdW-DF2": [0.36, 0.86, 3.9, 5.5, 6.6], "r²SCAN+rVV10": [0.43, 0.92, 3.3, 5.0, 6.2], "optB88-vdW": [0.29, 0.86, 3.9, 5.5, 6.6], "RPBE": [0.38, 0.87, 3.8, 5.4, 6.6], "bonds_at_the_saddle": "C–H 1.50 Å", "log10_prefactor": 13.1}, {"step": "C2H2* → C2H2(g)", "times": "3", "rev-vdW-DF2": [3.42, 3.42, -18.4, -12.2, -7.8], "r²SCAN+rVV10": [3.82, 3.82, -22.6, -15.7, -10.8], "optB88-vdW": [3.21, 3.21, -16.2, -10.4, -6.3], "RPBE": [2.56, 2.56, -9.3, -4.6, -1.4], "log10_prefactor": 17.9}, {"step": "2 H* → H2*, with no saddle by assumption", "times": "5/2", "note": "Many starts of H2* fell apart as they relaxed on the learned potential PET-MAD, so the simulation lets it split and rejoin with no saddle, beside any path that has one. DFT didn't test that.", "reaction_energy_eV": {"rev-vdW-DF2": 1.48, "r²SCAN+rVV10": 1.76, "optB88-vdW": 1.35, "RPBE": 1.31}}, {"step": "H2* → H2(g)", "times": "5/2", "values": "as above"}, {"step": "Ir* → Ir(s)", "values": "as above"}]}, "by_thermodynamics": {"about": "Each reactant's most favourable overall reaction by itself or with the film, whatever its rate, among the calculated solids and this network's gases, by rev-vdW-DF2's free energy at 300 °C.", "Ir(CH2CHCH2)3": {"reaction": "Ir(CH2CHCH2)3(g) → Ir(s) + 21/4 C(s) + 15/4 CH4(g)", "electronic energy, and free energy at 200, 300 and 400 °C with each gas at 1 bar, in eV": {"rev-vdW-DF2": [-5.59, -7.32, -7.64, -7.96], "r²SCAN+rVV10": [-5.74, -7.47, -7.79, -8.11], "optB88-vdW": [-5.63, -7.36, -7.69, -8.0], "RPBE": [-5.03, -6.76, -7.09, -7.4]}, "agreement": "The functionals agree on the sign at 300 °C, where they differ by up to 0.70 eV, or 9% of its mean size."}, "H2": "none"}, "decomposition_in_the_gas": {"method": "Single points in Gaussian bases in our DFT code, on PBE0-D3(BJ) structures, for the single steps that a search with the learned potential OrbMol-v2 found likeliest. Saddles have transition-state theory's rates, and bonds that break without one a ceiling, from rejoining at every collision. The rates are for 10 Pa of the vapour in 100 Pa of N2, and are forward ones alone, so less is lost where the products rejoin. Surfaces, chains and routes of several steps aren't counted, and can be far faster. Against 5 measured rates of silanes' and aluminium alkyls' eliminations at high pressure, the rates were off by a mean factor of 18.1 in ωB97M-V, 19.8 in PBE0-D3(BJ) and 86.0 in r²SCAN-D4. As free-energy barriers, in ωB97M-V, 8 differences between them of over 0.2 eV (0.68 on average) were 29% off, and 100% had the right sign. So ωB97M-V missed our pass mark (tenfold, with differences under 50% off and 85% right in sign). No transition metal's rate was checked, nor the slowing at low pressure. These rates aren't in the simulation.", "Ir(CH2CHCH2)3": {"no_result": "It isn't given here."}, "H2": {"fastest_at_400_°C": "H2 → 2 H", "log10 of a ceiling on the calculated channels' forward rate per second at 200, 300 and 400 °C": {"ωB97M-V": [-39.8, -31.6, -25.8], "PBE0-D3(BJ)": [-38.0, -30.1, -24.5], "r²SCAN-D4": [-39.4, -31.3, -25.6], "ωB97M(2)": [-39.8, -31.6, -25.8], "CCSD(T)": [-40.2, -31.9, -26.1]}}}}, "simulated_growth": {"about": "Simulated every 25 °C. Growth is the metal's atoms a nm² in the last cycle, and counts from 0.15. It's unlimited, as in chemical vapour deposition, if it's over 30 or if a dose of the precursor by itself still deposits over a quarter as much after 200 to 1,900 s of it, on the shared steps, which lack any traps or routes that this cycle's add. That deposit may then still be changing, by tenfold or more. What one reactant deposits otherwise is named at about that share, and etching is a net loss of the metal. Such rates assume an endless supply of gas. Self-limited growth needn't be saturated, since the cycle may clear the residues that stop a reactant by itself. A window is where growth is self-limited, the metal's share of the deposit is within 9 at.% of the film's, the precursor doesn't go on depositing with its residues, and no foreign solid is named. One is named only if it's favoured at the end of every dose (in unlimited growth, of the precursor's), among the elements and the incomplete set of compounds, nearly all binary, that were calculated. The face also has to hold over one atom a nm² of each of its foreign elements, even if only in whole ligands, so a solid may be favoured within a window too. Of several, the one that gains most for each of its atoms is named, though another may be more stable. Wherever growth passed those tests as self-limited, up to five cycles were also run with the precursor's dose 100 times as long, and likewise with that of any co-reactant with Al or Zn. The precursor's part of a deposit is its metal, and that co-reactant's is all the rest. Unless that part was then under 4.5 atoms a nm², or under 7.5 times the usual growth, whole runs followed with the dose 10 and 100 times as long, and one that swings gives its mean. A rise from one length to the next is steep if each usual dose's length adds over 0.15 atoms a nm², and over a quarter of the usual growth. Growth doesn't count as self-limited where that part passes 45 atoms a nm² (80 for the precursor on a metal, with a co-reactant of Si or B, or with one of Al or Zn where the precursor alone deposits under 0.15) with or after a steep rise, even if it then levels off. Where the hundredfold dose gave under 45, but over 13.5 and over 22.5 times the usual growth, a dose 1,000 times as long was run too, which counts only if its own rise is steep. All those runs start from the clean face, which a longer dose can poison sooner, so a rise can be missed. The amounts are given up to 400 °C, and not for the further runs. All four functionals put every checked deposition from a halide, a carbonyl or RuO4 too far uphill, by about half of its enthalpy's mean size, so a lack of growth, or etching, may be false even where they agree.", "doubt": "In the model all sites are alike, and each fragment and top has the best place that was found, so on this face every site can act as the step's edge, and the terraces have no paths of their own. As the precursor lands, a ligand already lets go of much of its hold on the metal, so its binding includes that, and its first barriers aren't those of the whole molecule. Whether a search finds such a form is partly chance, and can make similar precursors' binding differ by over 2 eV. The precursor's carbon has no sink in the model's main runs, so any that stays shuts the face, and limits the growth by assumption. A lack of deposition by the precursor alone, or a window's upper end, is therefore no sign that it's stable. In the other limit, if its carbon can also become graphite with no barrier, which may be too easy, the precursor alone first goes on depositing at 50 °C in rev-vdW-DF2. Only bare C atoms and chains become graphite, so any other fragments can jam the face, and delay that by over 100 K. Growth counts as self-limited at 300 °C in rev-vdW-DF2; 350 °C in r²SCAN+rVV10; 300 °C in optB88-vdW, though it's unlimited at a lower temperature. Only thresholds tell the two apart, so it may still rise in step with the dose. Whether rev-vdW-DF2 has a window rests on which adsorbates are assumed to crowd each other.", "rev-vdW-DF2": {"outcomes": {"50 to 275 °C": "unlimited growth, with solid C favoured", "300 °C": "self-limited growth", "325 to 650 °C": "unlimited growth, with solid C favoured"}, "°C": [100, 150, 200, 250, 300, 350, 400], "Ir in a cycle": [62, 960, 140, 100, 13, 11, 67], "Ir from the precursor alone, with no sink for its carbon": [45, 0, 0, 0.055, 1.6, 8.5, 66], "Ir from the precursor alone, if its residues can form solids, and its carbon graphite, with no barrier": [45, 0, 0, 0.052, 13, 11, 72], "C left in broken ligands by its first dose": [9.6, 9.9, 16, 16, 13, 11, 11]}, "r²SCAN+rVV10": {"outcomes": {"50 to 325 °C": "unlimited growth, with solid C favoured", "350 °C": "self-limited growth", "375 to 650 °C": "unlimited growth, with solid C favoured"}, "°C": [100, 150, 200, 250, 300, 350, 400], "Ir in a cycle": [26, 570, 5700, 42000, 530, 19, 34], "Ir from the precursor alone, with no sink for its carbon": [13, 340, 3900, 0.0067, 0.67, 4.2, 29], "Ir from the precursor alone, if its residues can form solids, and its carbon graphite, with no barrier": [13, 340, 3900, 0.55, 1100, 22, 53], "atoms a nm² in a cycle with longer doses of Ir(CH2CHCH2)3": {"350 °C": {"times as long": [1, 10, 100], "Ir": [19, 47, 320]}}, "C left in broken ligands by its first dose": [10, 10, 10, 11, 16, 13, 13]}, "optB88-vdW": {"outcomes": {"50 to 75 °C": "unlimited growth, with solid C favoured", "100 °C": "growth; the deposit rises steeply with a longer dose of Ir(CH2CHCH2)3, to several layers", "125 to 275 °C": "unlimited growth, with solid C favoured", "300 °C": "self-limited growth", "325 to 650 °C": "unlimited growth, with solid C favoured"}, "°C": [100, 150, 200, 250, 300, 350, 400], "Ir in a cycle": [13, 350, 450, 390, 27, 11, 46], "Ir from the precursor alone, with no sink for its carbon": [0.028, 0, 0, 0.026, 2.8, 12, 46], "Ir from the precursor alone, if its residues can form solids, and its carbon graphite, with no barrier": [0.028, 0, 0, 0.026, 9.3, 11, 44], "atoms a nm² in a cycle with longer doses of Ir(CH2CHCH2)3": {"100 °C": {"times as long": [1, 10, 100], "Ir": [13, 120, 870]}}, "C left in broken ligands by its first dose": [9.1, 9.0, 15, 16, 13, 11, 11]}, "RPBE": {"outcomes": {"50 to 125 °C": "self-limited growth", "150 to 225 °C": "self-limited growth, with solid C favoured", "250 to 275 °C": "self-limited growth", "300 to 650 °C": "unlimited growth, with solid C favoured"}, "°C": [100, 150, 200, 250, 300, 350, 400], "Ir in a cycle": [0.51, 0.84, 0.79, 14, 4.2, 7.7, 11], "Ir from the precursor alone, with no sink for its carbon": [0, 0, 0, 0.21, 1.9, 6.4, 9.0], "Ir from the precursor alone, if its residues can form solids, and its carbon graphite, with no barrier": [0, 0, 0, 0.25, 4.7, 13, 70], "atoms a nm² in a cycle with longer doses of Ir(CH2CHCH2)3": {"50 °C, where a longer dose's amounts are still changing": {"times as long": [1, 10, 100], "Ir": [0.57, 2.1, 0.53]}}, "still_changing_in_the_last_cycle": "50 to 75 °C", "C left in broken ligands by its first dose": [8.2, 9.7, 9.9, 9.7, 9.6, 10, 11]}, "rev-vdW-DF2, if every adsorbate crowds every other": {"50 to 650 °C": "unlimited growth, with solid C favoured"}}, "one_simulated_cycle": {"about": "Cycle 3 of rev-vdW-DF2's simulation at 300 °C, on each nm². Only the largest amounts are given.", "doses": [{"dose": "Ir(CH2CHCH2)3", "gases_given_off_less_taken_up": {"CH2CCH2(g)": 21, "H2(g)": 14, "Ir(CH2CHCH2)3(g)": -13, "CH3CHCH2(g)": 13, "C2H2(g)": 2.5}, "left_after_its_purge": {"C2*": 3.0, "CHCHC*": 2.2, "H*": 0.3, "CHC*": 0.23, "CHCC*": 0.094}}, {"dose": "H2", "gases_given_off_less_taken_up": {"H2(g)": -19, "CH4(g)": 8.2, "C2H4(g)": 2.6, "CH3CHCH2(g)": 0.022, "CH2CCH2(g)": 0.014, "C2H2(g)": 0.011}, "left_after_its_purge": {}}]}, "simulated_window_up_to_400_°C": {"rev-vdW-DF2": "300 °C", "r²SCAN+rVV10": "350 °C", "optB88-vdW": "300 °C", "RPBE": "50 to 125 and 250 to 275 °C", "agreement": "All have one, but no temperature is in all of them.", "rev-vdW-DF2, if every adsorbate crowds every other": "none", "what the precursor's own deposition leaves of each window if its carbon can also become graphite with no barrier": {"rev-vdW-DF2": "none", "r²SCAN+rVV10": "none", "optB88-vdW": "none", "RPBE": "50 to 125 and 250 °C"}, "caveat": "Within rev-vdW-DF2's window, a long dose of the precursor by itself favours solid C. It might go on decomposing on that solid, which the model can't show, so a real window may end far lower.", "solids_within_a_cycle": "At 300 °C rev-vdW-DF2 favours solid C after Ir(CH2CHCH2)3, by 1.25 eV an atom. The model keeps such atoms on top, for another dose to remove, so a real film may be less pure, or that solid.", "self-limited growth, without the window's other conditions": {"rev-vdW-DF2": "300 °C", "r²SCAN+rVV10": "350 °C", "optB88-vdW": "300 °C", "RPBE": "50 to 275 °C"}}}